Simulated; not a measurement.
{"formula": "CaMn2As2", "space_group": "P-3m1", "property": "lattice thermal conductivity", "of": {"temperature_K": 300}, "method": {"name": "the phonons' Boltzmann equation with three-phonon, four-phonon and isotope scattering but none by spins, and wave-like tunnelling between branches, on forces from r²SCAN", "program": "The DFT code, phono3py 4.13 and FourPhonon 1.3, with our own scripts for the force constants", "known_error": "In our test of r²SCAN near 300 K on 44 crystals that are bonded in three dimensions, it lay typically 13% above single crystals' measured values and 50% above polycrystals', and one in ten was off by a factor of 2. None of those was a metal or a magnet, or held hydrogen."}, "notes": ["The crystal is taken as perfectly ordered, and any mixing of its elements on one kind of site, as in a solid solution, would usually lower the conductivity, and greatly if their masses differ widely.", "The conductivity is a mean over directions, for the perfect lattice as it is at 0 K, whether or not that survives to this temperature.", "The force constants were fitted to the forces in 114 randomly displaced supercells, with Born charges found by perturbation theory with PBEsol+U, on the crystal as relaxed in that, with a U of 3.9 eV on Mn.", "The forces are those of the antiferromagnetic state that was calculated, at 0 K. Heat that the spins carry is left out, and so is their scattering of phonons. That scattering would lower the lattice's part, above all where the spins are disordered. In our test at 300 K, MnF₂, MnO and MnTe, and NiO and Fe₂O₃ with a U, came out at 0.7 to 1.4 times their measured conductivities, but Cr₂O₃ at 3.4 times.", "The strongest bonds set the cubic forces' share, which says little of a loosely held atom.", "The carriers' medians are weighted by the heat that each mode carries, and that of the free path needn't be the product of the other two. These medians follow whichever modes still carry the heat, so more scattering can raise them.", "Branches are counted from the lowest at each wavevector.", "The phonons' mesh has 2,601 wavevectors, and a listed mode's share of the heat is that of all its equivalent wavevectors together. The modes nearest Γ also stand for the longer waves that the mesh misses, so their shares, and those of the lowest frequencies, depend on the mesh.", "Tunnelling between branches is in the conductivity, and is left out of the shares of the heat and of the medians.", "The grains' walls are taken to scatter every phonon. The values by axis within one grain have the bulk crystal's tunnelling.", "The heat capacity and the diffusivity too are the vibrations' alone.", "Wavevectors q are in the reciprocal axes of the conventional cell.", "The remaining notes are on the crystal's structure and ground state.", "A non-collinear magnetic order, of which none was calculated, may be lower.", "r²SCAN can choose the wrong magnetic order, or give one to a crystal that really has none."], "caution": "The crystal's structure or ground state is in some doubt; see the notes after the results.", "values": {"conductivity_W_per_m_K": 7.0, "conductivity_by_axis_W_per_m_K": {"a": 7.8, "b": 7.8, "c": 5.4}, "isotopically_pure_conductivity_W_per_m_K": 7.0, "conductivity_in_100_nm_grains_W_per_m_K": 4.7, "conductivity_by_axis_within_one_100_nm_grain_W_per_m_K": {"a": 5.3, "b": 5.3, "c": 3.4}, "frequency_below_which_heat_is_carried_in_100_nm_grains_cm-1": {"50%": 83, "90%": 167}, "percent_of_heat_by_the_lowest_three_branches_in_100_nm_grains": 67, "lattice_thermal_diffusivity_mm2_per_s": 3.8, "isochoric_heat_capacity_MJ_per_m3_K": 1.82, "heat_carriers": {"median_free_path_nm": 28, "median_speed_km_per_s": 2.4, "median_lifetime_ps": 11, "percent_of_heat_capacity_that_carries_half_the_heat": 2.2}, "frequency_below_which_heat_is_carried_cm-1": {"50%": 68, "90%": 143}, "percent_of_heat_by_frequency_cm-1": {"0 to 20": 7, "20 to 40": 22, "40 to 60": 15, "60 to 80": 16, "80 to 100": 15, "100 to 120": 10, "120 to 140": 4, "140 to 160": 2, "160 to 180": 3, "over 180": 5}, "percent_of_heat_by_branch": {"1": 30, "2": 20, "3": 26, "4": 6, "5": 7, "6": 1, "7 to 15": 9}, "modes_that_carry_the_most_heat": [{"branch": 3, "at": "q = (1/17, 0, 0)", "equivalent_wavevectors": 6, "frequency_cm-1": 26, "speed_km_per_s": 4.9, "lifetime_ps": 74, "percent_of_heat": 4.1}, {"branch": 1, "at": "q = (1/17, 0, 0)", "equivalent_wavevectors": 6, "frequency_cm-1": 15, "speed_km_per_s": 2.8, "lifetime_ps": 150, "percent_of_heat": 2.8}, {"branch": 1, "at": "q = (0, 1/17, 1/9)", "equivalent_wavevectors": 6, "frequency_cm-1": 22, "speed_km_per_s": 2.9, "lifetime_ps": 120, "percent_of_heat": 2.2}, {"branch": 2, "at": "q = (1/17, 0, 1/9)", "equivalent_wavevectors": 6, "frequency_cm-1": 22, "speed_km_per_s": 2.9, "lifetime_ps": 120, "percent_of_heat": 2.1}, {"branch": 1, "at": "q = (1/17, 0, 1/9)", "equivalent_wavevectors": 6, "frequency_cm-1": 20, "speed_km_per_s": 2.6, "lifetime_ps": 150, "percent_of_heat": 2.1}, {"branch": 1, "at": "q = (1/17, 1/17, 0)", "equivalent_wavevectors": 6, "frequency_cm-1": 24, "speed_km_per_s": 2.6, "lifetime_ps": 170, "percent_of_heat": 2.0}, {"branch": 3, "at": "q = (0, 0, 1/9)", "equivalent_wavevectors": 2, "frequency_cm-1": 25, "speed_km_per_s": 4.7, "lifetime_ps": 99, "percent_of_heat": 1.9}, {"branch": 2, "at": "q = (1/17, 0, 0)", "equivalent_wavevectors": 6, "frequency_cm-1": 16, "speed_km_per_s": 3.0, "lifetime_ps": 71, "percent_of_heat": 1.5}], "heat_capacity_weighted_anharmonic_linewidth_percent_of_frequency": 0.84, "cubic_forces_at_classical_thermal_displacements_percent_of_harmonic": 20, "four_phonon_percent_of_heat_carrying_phonons_scattering": 7, "tunnelling_percent_of_conductivity": 1}, "structure": {"cell": {"a": 4.225, "c": 6.968}, "sites": [["Ca", "1a", 0, 0, 0], ["Mn", "2d", "1/3", "2/3", 0.3797], ["As", "2d", "1/3", "2/3", 0.7414]], "relaxed_in": "r²SCAN", "starting_structure": "a calculated one from the Materials Project"}, "ground_state": {"method": "r²SCAN", "program": "dft", "energy_above_hull_meV_per_atom": 0, "magnetic_order": "antiferromagnetic"}, "notes_on_the_results": {"notes": ["The conductivity would be 9% higher without four-phonon scattering, and 3% lower in the relaxation-time approximation.", "Our own correction for the longest sound waves, which phono3py's mesh samples poorly, gives 8% of the conductivity.", "By the fitted force constants, the lowest optical mode at Γ is 100 cm⁻¹, moving the atoms mostly perpendicular to c, with 59% of its kinetic energy on As and 41% on Mn; and the lowest mode of the waves that double the cell, at A, is 62 cm⁻¹, moving the atoms mostly perpendicular to c, with 52% of its kinetic energy on As and 48% on Mn.", "A separate calculation of its harmonic spectrum, by frozen waves, found no imaginary mode at its own wavevectors.", "The remaining notes are on the crystal's structure and ground state.", "Learned potentials relaxed some other structures of this formula and put them higher, and DFT didn't calculate them, so one may still be lower.", "In rougher runs, whose k-points may differ, another magnetic order has nearly the lowest one's energy, and a gap in r²SCAN that is about 0.6 eV wider.", "Without a U, the gap in r²SCAN of a compound with moments on an open d shell can be several times too narrow."]}, "run_times": {"this_property": ["Drawing of randomly displaced supercells: 1 s on 4 vCPUs (Intel Xeon).", "r²SCAN single point, 118 runs (spin-polarised): from 13 s (20 atoms, 3×3×3 k-mesh) to 2.9 min (30 atoms, 80 k-points) on 16 vCPUs (AMD EPYC), summing to 82 min.", "PBEsol+U single point, 3 runs (5 atoms, spin-polarised): from 7 s (144 k-points) to 14 s (450 k-points) on 4 vCPUs (AMD EPYC), summing to 35 s.", "PBEsol+U relaxation (5 atoms, 240 k-points, spin-polarised, 5 steps): 14 s on 4 vCPUs (AMD EPYC).", "PBEsol+U single point with band energies, 3 runs (5 atoms, 450 k-points, spin-polarised): from 12 s (bands at 15 k-points) to 34 s (bands at 174 k-points) on 4 vCPUs (AMD EPYC), summing to 62 s.", "PBEsol+U DFPT permittivity and Born charges with their ground state (5 atoms, 243 k-points, 400-point k-mesh for the field's response in a reduced basis, 2,048-point k-mesh for the sum of the electric susceptibility, spin-polarised): 1.9 min on 16 vCPUs (AMD EPYC).", "phono3py and FourPhonon, phonon Boltzmann transport with three-phonon scattering and randomly sampled four-phonon processes, after a fit of force constants to given forces (5 atoms, 2,601 three-phonon q-points): 2.7 min on 16 vCPUs (Intel Xeon).", "Together these used 23 vCPU-hours."]}}